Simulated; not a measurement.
{"formula": "Zr3RhPtAuZn3", "space_group": "P-6", "property": "orbital make-up of the electronic states", "method": {"name": "r²SCAN, with Löwdin's projections of the states", "program": "our DFT code", "known_error": "In our tests on 61 crystals, our DFT code and VASP agreed within 0.05 eV on a centre and 1 point on a share nine times in ten, but another choice of orbitals often changes a share by 10 to 60% of itself, and typically moves a centre by 0.1 eV, or by 0.3 for an early metal's d and 0.7 for a metal's p."}, "notes": ["Our DFT code projects the states on free atoms' orbitals, made orthogonal by Löwdin's method, and our own script averages over energy, so counts and shares are approximate.", "A shell's centre is the mean energy of the middle 80% of its filled states, over all its element's atoms, and its marks are the means around their 10% and 90% points. Its count includes its share of the bonds, so a formally empty shell has one too.", "In our tests against measurement (in arXiv:1505.05245 and arXiv:2007.11150), r²SCAN put the d states of Zn and Cd 1.6 to 3.2 eV too high.", "Energies are from the Fermi level, and states are counted down to −12 eV, or −17 for Zr 4d and Zn 3d. A shell may have gaps between its marks, so its centre is a mean and needn't be a level. Weight in a distant band can pull a mark far out, and the centre too.", "Densities of states are of both spins, and are converged to about 5%, except beside narrow peaks and in dips. Those at the Fermi level are averaged over about 0.1 eV, so beside a steep edge they take in its tail.", "The rest of the states lies in shells that aren't named, such as most elements' outer s, or in no orbital, as between the atoms. Most metals' empty p shells aren't projected on, so their neighbours' counts and shares take in part of that weight.", "These states are calculated without spin–orbit coupling, which would split Au 5d and Pt 5d."], "structure": {"cell": {"a": 7.27, "c": 3.421}, "sites": [["Zr", "3j", 0.0671, 0.3262, 0], ["Rh", "1b", 0, 0, 0.5], ["Pt", "1d", "1/3", "2/3", 0.5], ["Au", "1e", "2/3", "1/3", 0], ["Zn", "3k", 0.3931, 0.3328, 0.5]], "relaxed_in": "r²SCAN", "starting_structure": "a calculated one from the Open Quantum Materials Database"}, "values": {"filled_shells": {"Zr 4d": {"electrons_per_atom": 3.2, "centre_eV": -2.38, "lower_mark_eV": -5.6, "upper_mark_eV": -0.3}, "Rh 4d": {"electrons_per_atom": 8.4, "centre_eV": -3.02, "lower_mark_eV": -4.2, "upper_mark_eV": -1.7}, "Pt 5d": {"electrons_per_atom": 9.0, "centre_eV": -4.0, "lower_mark_eV": -5.3, "upper_mark_eV": -2.5}, "Au 5d": {"electrons_per_atom": 9.6, "centre_eV": -5.31, "lower_mark_eV": -7.1, "upper_mark_eV": -4.0}, "Zn 3d": {"electrons_per_atom": 9.9, "centre_eV": -7.34, "lower_mark_eV": -7.6, "upper_mark_eV": -6.7}}, "states_at_the_fermi_level_per_eV_per_atom": 0.49, "mean_states_per_eV_per_atom_in_ranges_from_the_fermi_level": {"−1.5 to 0 eV": 0.55, "−0.3 to 0 eV": 0.67, "0 to 0.3 eV": 0.56, "0 to 1.5 eV": 0.51}, "shares_at_the_fermi_level_percent": {"Zr 4d": 54, "Rh 4d": 5, "Pt 5d": 4, "Au 5d": 1, "the rest": 36}, "states_at_the_fermi_level_per_eV_per_atom_of_its_element": {"Zr 4d": 0.8, "Rh 4d": 0.21, "Pt 5d": 0.16, "Au 5d": 0.06, "Zn 3d": 0.007}}, "ground_state": {"method": "r²SCAN", "program": "our DFT code", "energy_above_hull_meV_per_atom": 4, "magnetic_order": "none"}, "notes_on_the_results": {"notes": ["Within 1.5 eV of the Fermi level the density of states, per eV and atom and averaged over about 0.1 eV, is highest (0.87) at the upper end of that range. Within 1.5 eV of the Fermi level it is lowest (0.26) at +0.60 eV."]}, "run_times": {"this_property": ["Our DFT code, r²SCAN single point with density of states (9 atoms, 360 k-points, 2,299-point k-mesh for the density of states): 26 s on 16 vCPUs (AMD EPYC)."]}}